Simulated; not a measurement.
{"formula": "CaPtP", "space_group": "P2_13", "property": "relaxed structure and formation energy", "method": {"name": "r²SCAN", "program": "our DFT code", "known_error": "On compounds other than oxides and halides in our tests, it missed measured formation enthalpies by 0.06 eV per atom and volumes by 1.6% on average. Its competing phases and elements may have used any of our builds. Put on one zero, their energies agreed within 0.13 meV per atom in nine of ten, but about one magnetic run in fifty ended in another state."}, "notes": ["A learned potential took the relaxation's first steps, and DFT finished it. No distortion of lower symmetry was looked for, except any that an order of spins or orbitals brings, so the crystal may be unstable against one.", "The values with spin–orbit coupling rest on a further run, with no atom moved. All the others leave it out. In our tests on six compounds, our DFT code and VASP differed by 0.01 eV per atom on average in the coupling's effect on the formation energy.", "The hull is built from a list of measured and predicted phases of these elements, in the same method. Most of those were relaxed by a learned potential and then loosely by DFT, which in a few left the potential's cell as it was.", "In our tests the cohesive energies of 22 transition metals missed by 0.4 eV per atom on average, and a compound carries its elements' errors in proportion.", "The states at the Fermi level are averaged over about 0.1 eV.", "The formation energy is relative to fcc Ca, fcc Pt and black P (measured enthalpies usually start from red P or else from white P, which lies higher)."], "values": {"formation_energy_eV_per_atom": -1.25, "energy_above_hull_meV_per_atom": 39, "cohesive_energy_eV_per_atom": 4.97, "band_gap_eV": 0.0, "states_at_fermi_level_per_eV_per_atom": 0.18, "unenhanced_sommerfeld_coefficient_mJ_per_K2_per_mol_of_atoms": 0.43, "density_g_per_cm3": 7.32, "volume_Å3_per_atom": 20.12, "magnetic_order": "none", "formation_energy_with_spin_orbit_eV_per_atom": -1.234, "band_gap_with_spin_orbit_eV": 0.0, "states_at_fermi_level_with_spin_orbit_per_eV_per_atom": 0.18, "dimensions_of_bonding": 3, "is_polar": false, "nearest_neighbours_Å": {"Pt–P": 2.3, "Ca–P": 2.93}, "neighbours": {"Ca": "4 P (3 at 2.93 and 1 at 3.01 Å) [CaP₄, all to one side, with angles of 84 and 119°]", "Pt": "3 P at 2.30 Å [PtP₃ trigonal plane]", "P": "3 Pt at 2.30 Å and 4 Ca (3 at 2.93 and 1 at 3.01 Å)"}, "shortest_distances_of_other_pairs_Å": {"Ca–Pt": 3.24, "Ca–Ca": 3.86, "Pt–Pt": 3.89}, "lowest_mixture_of_other_formulas": [{"formula": "Ca3Pt2P3", "space_group": "Cmcm", "share_of_atoms": 0.485, "formation_energy_eV_per_atom": -1.238, "structure_is_from": "Alexandria"}, {"formula": "Ca4Pt5P5", "space_group": "Cmcm", "share_of_atoms": 0.424, "formation_energy_eV_per_atom": -1.167, "structure_is_by_analogy": true}, {"formula": "CaPt2", "space_group": "Fd-3m", "share_of_atoms": 0.091, "formation_energy_eV_per_atom": -1.024, "structure_is_from": "the Materials Project"}], "energy_above_that_mixture_meV_per_atom": -62}, "structure": {"cell": {"a": 6.227}, "sites": [["Ca", "4a", 0.0924, 0.0924, 0.0924], ["Pt", "4a", 0.4177, 0.4177, 0.4177], ["P", "4a", 0.8132, 0.8132, 0.8132]], "relaxed_in": "r²SCAN", "before_relaxation": {"source": "a calculated one from the Alexandria database", "space_group": "P2_13", "cell": {"a": 6.259}, "sites": [["Ca", "4a", 0.092, 0.092, 0.092], ["Pt", "4a", 0.4176, 0.4176, 0.4176], ["P", "4a", 0.8117, 0.8117, 0.8117]]}}, "notes_on_the_results": {"notes": ["Through its 4 P, Ca shares edges with 3 Pt, and corners with 12 Ca (Ca–P–Ca 82 to 131°) and 6 Pt. Through its 3 P, Pt shares edges with 3 Ca, and corners with 6 Ca and 6 Pt (Pt–P–Pt 115°).", "The crystal lies 39 meV per atom above another structure of this formula, one from the Materials Project in space group Pmc2_1. That structure has a formation energy of −1.290 eV per atom and 19.7 Å³ per atom, and is listed with 12 atoms in its primitive cell. On its own mesh of k-points, that structure's gap is zero in r²SCAN. The Materials Project or the COD lists a sample in that space group.", "No lower state came from starting with parallel spins.", "It has no gap, as the valence and conduction bands overlap, by at least 0.32 eV.", "With spin–orbit coupling it has no gap, as the valence and conduction bands overlap by at least 0.19 eV. Without it there is none, as they overlap by at least 0.32 eV. The two overlaps come from different k-points, so a change in them needn't all be the coupling's."]}, "run_times": {"relaxation_and_ground_state": ["The learned potential PET-MAD, first guess at the structure, which DFT may not use (12 atoms): 8 s on 4 vCPUs (Intel Xeon).", "Our DFT code, r²SCAN single point, 5 runs (12 atoms): from 10 s (128 k-points, light settings) to 32 s (432 k-points) on 4 vCPUs (Intel Xeon), summing to 1.8 min.", "Our DFT code, r²SCAN relaxation (12 atoms, 250 k-points, 5 steps): 12 s on 16 vCPUs (Intel Xeon).", "Our DFT code, r²SCAN single point with band energies, 2 runs (12 atoms, 250 k-points): 14 s (bands at 60 k-points) and 32 s (bands at 196 k-points) on 16 vCPUs (Intel Xeon).", "Our DFT code, r²SCAN single point with band energies, 2 runs (12 atoms, 250 k-points): 15 s (bands at 7 k-points) and 33 s (bands at 19 k-points) on 4 vCPUs (Intel Xeon).", "Our DFT code, r²SCAN single point with density of states (12 atoms, 5×5×5 k-mesh, 10×10×10 k-mesh for the density of states): 13 s on 16 vCPUs (Intel Xeon).", "Our DFT code, r²SCAN+SOC single point with density of states (12 atoms, 5×5×5 k-mesh, 10×10×10 k-mesh for the density of states): 40 s on 16 vCPUs (Intel Xeon).", "Our DFT code, r²SCAN+SOC single point with band energies (12 atoms, 5×5×5 k-mesh, bands at 9 k-points): 10 s on 16 vCPUs (Intel Xeon).", "Together these used 43 vCPU-minutes."]}}